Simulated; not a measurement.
{"formula": "As2Se3", "space_group": "C2/m", "property": "point defect", "of": {"defect": "P on Se's site", "site": ["Se", "4i", 0.2728, 0, 0.3346]}, "method": {"name": "HSE06 supercell at one k-point, with the atoms relaxed from where r²SCAN+rVV10 left them after a search in PBEsol, and corrected for its size, with r²SCAN+rVV10's changes of energy in a larger supercell of 100 atoms", "program": "VASP 6.6.1, with our DFT code for the band gap and the permittivities, and pydefect 0.10.1 for the correction", "known_error": "Only two deep acceptors' levels were checked, which were 0.06 and 0.13 eV deeper than measured; those tests had no larger supercell and no relaxation in the hybrid."}, "notes": ["Only the nearest neighbours are listed, so longer bonds may be left out. An element's sites are numbered in the order in which the structure lists them.", "The remaining notes are on the crystal's structure and ground state.", "The measured crystal that matches it was made under high pressure, and may be only metastable at normal pressure.", "A real form can lie above another if it is made at high pressure or temperature. DFT can also misrank two forms, as r²SCAN puts rutile above anatase, and hcp Co above bcc."], "caution": "The crystal's structure or ground state is in some doubt; see the notes after the results.", "values": {"host_band_gap_eV": 1.01, "stable_charges": [1, -1], "transition_levels": [{"charges": "+1/-1", "above_valence_band_eV": 0.35, "below_conduction_band_eV": 0.65}]}, "structure": {"cell": {"a": 13.679, "b": 3.734, "c": 9.503, "beta": 94.74}, "sites": [["As", "4i", 0.1154, 0, 0.4328], ["As", "4i", 0.2955, 0, 0.8623], ["Se", "4i", 0.1309, 0, 0.9661], ["Se", "4i", 0.2728, 0, 0.3346], ["Se", "4i", 0.4665, 0, 0.7111]], "relaxed_in": "r²SCAN+rVV10", "starting_structure": "a measured one from the Crystallography Open Database"}, "ground_state": {"method": "r²SCAN+rVV10", "program": "our DFT code", "energy_above_hull_meV_per_atom": 14, "magnetic_order": "none"}, "notes_on_the_results": {"notes": ["Charges from +1 to −1 were calculated, in a supercell of 50 atoms whose images lie 9.5 Å apart. There, at one mean-value k-point, away from Γ, VASP relaxed 56 defect structures with PBEsol, and then, with r²SCAN+rVV10, the best at each charge that the defect held. A relaxation stops, often at its first step in the second functional, once it is predicted to gain under 4 meV more in the first or 8 meV in the second, and that gain is counted. One that runs out of steps may have up to 50 meV left. The size correction (after Kumagai and Oba) uses a static permittivity of 13 to 99 by axis. Each of three sites of Se had its own search through the charges. The numbers here are for the site Se2, on which the defect costs least in r²SCAN+rVV10, to within 0.05 eV, at a charge of +1.", "VASP then relaxed the perfect cell and two of the defect's structures in HSE06, on the same lattice but without dispersion forces. The perfect cell's atoms moved by up to 0.03 Å, which gained 0.11 eV, and the defect's structures were given the same moves beforehand. The valence-band top is the perfect cell's highest level, moved by r²SCAN's step from its k-point to the true top. The gap of 1.01 eV is HSE06's by our DFT code on r²SCAN's structure, less the 0.05 eV by which relaxing narrowed it at the cell's k-point.", "With r²SCAN+rVV10, VASP also relaxed the states that are stable or nearly so in a larger supercell, of 100 atoms whose images lie 13.7 Å apart, and corrected them likewise. That changed their energies by +0.16 eV at +1 and +0.06 eV at −1. HSE06 wasn't run in that cell, and its energies at those charges are given the same changes.", "As the Fermi level rises through the gap, the defect's charge goes from +1 to −1. (+1/−1) lies 0.35 eV above the valence-band top and 0.65 eV below the conduction-band bottom. It takes more than one electron at once (negative U), and there the charge 0 lies 0.35 eV higher by a hydrogen-like estimate.", "Counting from the valence-band top, the study from r²SCAN+rVV10's energies, in HSE06's gap of 1.06 eV on r²SCAN's structure, has (+1/−1) at 0.16 eV.", "At a charge of −1, it has 3 As at 2.35 to 2.41 Å, where Se had 3 As at 2.40 to 2.75 Å. At a charge of +1, it has 1 Se at 2.29 Å and 2 As at 2.40 to 2.43 Å, where Se had 3 As at 2.40 to 2.75 Å, and lies 0.8 Å off the site, and one As atom has moved 0.7 Å towards the defect's site.", "The defect's own relaxation in HSE06 gained 0.08 eV at +1 and 0.03 eV at −1.", "The levels on the other sites are only for information, and are from r²SCAN+rVV10's energies in the first supercell, counted from HSE06's valence-band top. On Se3 it costs 0.10 eV less in mid-gap, and has (+1/−1) at 0.05 eV. On Se1 it costs 0.10 eV more in mid-gap, and has (+1/−1) at 0.16 eV.", "The remaining notes are on the crystal's structure and ground state.", "The crystal lies 14 meV per atom above another structure of this formula, a measured one (COD 9011471) in space group P2_1/c, whose strongest bonds, judged by their lengths, form layers.", "At its size, the gap in r²SCAN+rVV10 is typically 20 to 40% too narrow, by our tests, and can be under half the real one."]}, "run_times": {"this_property": ["Our DFT code, r²SCAN single point, 2 runs (10 atoms): 6 s (40 k-points) and 14 s (160 k-points) on 4 vCPUs (AMD EPYC).", "Our DFT code, r²SCAN single point with band energies, 2 runs (10 atoms, 108 k-points): 7 s (bands at 67 k-points) and 11 s (bands at 157 k-points) on 16 vCPUs (AMD EPYC).", "Our DFT code, r²SCAN single point with band energies, 5 runs (10 atoms): from 9 s (108 k-points, bands at 10 k-points) to 18 s (108 k-points, bands at 55 k-points) on 4 vCPUs (AMD EPYC), summing to 65 s.", "Our DFT code, HSE06 single point with band energies (10 atoms, 81 k-points, bands at 13 k-points): 4.7 min on 16 vCPUs (AMD EPYC).", "Our DFT code, r²SCAN DFPT Γ-point phonons, permittivity and Born charges with their ground state (10 atoms, 108 k-points, 450-point k-mesh for the density and further k-points of its own for the field's response): 3.0 min on 16 vCPUs (AMD EPYC).", "pydefect, finite-size charge corrections, 58 runs: 2 to 4 s each on 4 vCPUs, summing to 2.8 min.", "Its runs, timed or not, include those on the perfect crystal, and the semilocal search for the defect's structures."]}}